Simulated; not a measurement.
{"series": "F on O in SnO₂", "what_changes": "the dopant's concentration, and with it the shape of its ordered array", "about": "These values are gathered from the members' own records, and the series may have further members that aren't given here. A pair of members is compared in the methods that have both. The methods disagree on it if two put it in opposite orders, each by more than any stated margin, and it's otherwise too close to tell if one is within that margin. Signs are counted likewise. A percentage is null where the mean size is within the margin. Agreement between methods doesn't show that they're right.", "quantities": [{"quantity": "free electrons for each dopant, with holes negative", "methods_and_checks": ["Plane-wave PAW calculations in VASP 6.6.1 (our patched build) of ordered supercells with the undoped lattice, on r²SCAN's structures (with rVV10 in a layered host), with no spin–orbit coupling. Our own script unfolds their bands onto the host's."], "members": [{"member": "1.04% of the O sites (5.7×10²⁰ cm⁻³)", "r²SCAN": 1.0, "TASK": 1.0, "LAK": 1.0}, {"member": "1.56% of the O sites (8.6×10²⁰ cm⁻³)", "HSE06": 1.0, "r²SCAN": 1.0, "TASK": 1.0, "LAK": 1.0}, {"member": "2.08% of the O sites (1.1×10²¹ cm⁻³)", "HSE06": 1.0, "r²SCAN": 1.0, "TASK": 1.0, "LAK": 1.0}, {"member": "3.12% of the O sites (1.7×10²¹ cm⁻³)", "HSE06": 1.0, "r²SCAN": 1.0, "TASK": 1.0, "LAK": 1.0}], "agreement": {"margin": 0.15, "all methods": {"on_each_member's_sign": {"agree": 4, "disagree": 0}, "on_each_pair's_order": {"agree": 0, "disagree": 0, "too_close_to_tell": 6}}, "TASK against r²SCAN": {"on_each_member's_sign": {"agree": 4, "disagree": 0}, "on_each_pair's_order": {"agree": 0, "disagree": 0, "too_close_to_tell": 6}, "mean_difference": 0.0, "mean_absolute_difference_as_percent_of_the_mean_size": 0.0, "mean_absolute_difference_in_changes_between_members_as_percent_of_their_mean_size": null}, "LAK against r²SCAN": {"on_each_member's_sign": {"agree": 4, "disagree": 0}, "on_each_pair's_order": {"agree": 0, "disagree": 0, "too_close_to_tell": 6}, "mean_difference": 0.0, "mean_absolute_difference_as_percent_of_the_mean_size": 0.0, "mean_absolute_difference_in_changes_between_members_as_percent_of_their_mean_size": null}, "HSE06 against r²SCAN": {"on_each_member's_sign": {"agree": 3, "disagree": 0}, "on_each_pair's_order": {"agree": 0, "disagree": 0, "too_close_to_tell": 3}, "mean_difference": 0.0, "mean_absolute_difference_as_percent_of_the_mean_size": 0.0, "mean_absolute_difference_in_changes_between_members_as_percent_of_their_mean_size": null}}}, {"quantity": "the change in the gap between the host's band edges, at the undoped lattice, in eV", "methods_and_checks": ["Plane-wave PAW calculations in VASP 6.6.1 (our patched build) of ordered supercells with the undoped lattice, on r²SCAN's structures (with rVV10 in a layered host), with no spin–orbit coupling. Our own script unfolds their bands onto the host's. None of these functionals has the carriers' dynamical screening, which narrows a real doped crystal's gap, and only the hybrid has part of their exchange. The gap's narrowing by carriers missed our check: for Si in β-Ga₂O₃ and Zn in GaAs, HSE06 gave only about 12% of that inferred from measurements, and the meta-GGAs about 5%. For 11 isovalent dopants in tetrahedral hosts and In₂O₃, HSE06's change of gap, with the lattice free, always had the measured sign, and a median error of 0.02 eV, or 18% (15 to 34% in the meta-GGAs). It missed our check on the differences between one host's dopants. The array's shape matters. For 147 dopants in two shapes of cell, scaled to one concentration, r²SCAN's change of gap differed by a median of 0.012 eV (28% of it), and for one in ten by over 0.04 eV, or more than its own size. The edges are the host's own, at Γ and at Γ, and each is the mean of any states that the dopant splits, at one k-point of the cell. Its own states, a split-off one or another valley may lie further into the gap."], "members": [{"member": "1.04% of the O sites (5.7×10²⁰ cm⁻³)", "r²SCAN": -0.038, "TASK": -0.044, "LAK": -0.041}, {"member": "1.56% of the O sites (8.6×10²⁰ cm⁻³)", "HSE06": -0.132, "r²SCAN": -0.051, "TASK": -0.059, "LAK": -0.056}, {"member": "2.08% of the O sites (1.1×10²¹ cm⁻³)", "HSE06": -0.161, "r²SCAN": -0.057, "TASK": -0.066, "LAK": -0.063}, {"member": "3.12% of the O sites (1.7×10²¹ cm⁻³)", "HSE06": -0.219, "r²SCAN": -0.077, "TASK": -0.093, "LAK": -0.084}], "agreement": {"margin": 0.01, "all methods": {"on_each_member's_sign": {"agree": 4, "disagree": 0}, "on_each_pair's_order": {"agree": 5, "disagree": 0, "too_close_to_tell": 1}}, "TASK against r²SCAN": {"on_each_member's_sign": {"agree": 4, "disagree": 0}, "on_each_pair's_order": {"agree": 5, "disagree": 0, "too_close_to_tell": 1}, "mean_difference": -0.00975, "mean_absolute_difference_as_percent_of_the_mean_size": 17.5, "mean_absolute_difference_in_changes_between_members_as_percent_of_their_mean_size": 25.2}, "LAK against r²SCAN": {"on_each_member's_sign": {"agree": 4, "disagree": 0}, "on_each_pair's_order": {"agree": 5, "disagree": 0, "too_close_to_tell": 1}, "mean_difference": -0.00525, "mean_absolute_difference_as_percent_of_the_mean_size": 9.4, "mean_absolute_difference_in_changes_between_members_as_percent_of_their_mean_size": 10.6}, "HSE06 against r²SCAN": {"on_each_member's_sign": {"agree": 3, "disagree": 0}, "on_each_pair's_order": {"agree": 2, "disagree": 0, "too_close_to_tell": 1}, "mean_difference": -0.109, "mean_absolute_difference_as_percent_of_the_mean_size": 176.8, "mean_absolute_difference_in_changes_between_members_as_percent_of_their_mean_size": 234.6}}}, {"quantity": "the change in the gap once the lattice is free, in eV", "methods_and_checks": ["Plane-wave PAW calculations in VASP 6.6.1 (our patched build) of ordered supercells with the undoped lattice, on r²SCAN's structures (with rVV10 in a layered host), with no spin–orbit coupling. Our own script unfolds their bands onto the host's. None of these functionals has the carriers' dynamical screening, which narrows a real doped crystal's gap, and only the hybrid has part of their exchange. The gap's narrowing by carriers missed our check: for Si in β-Ga₂O₃ and Zn in GaAs, HSE06 gave only about 12% of that inferred from measurements, and the meta-GGAs about 5%. For 11 isovalent dopants in tetrahedral hosts and In₂O₃, HSE06's change of gap, with the lattice free, always had the measured sign, and a median error of 0.02 eV, or 18% (15 to 34% in the meta-GGAs). It missed our check on the differences between one host's dopants. The array's shape matters. For 147 dopants in two shapes of cell, scaled to one concentration, r²SCAN's change of gap differed by a median of 0.012 eV (28% of it), and for one in ten by over 0.04 eV, or more than its own size. The edges are the host's own, at Γ and at Γ, and each is the mean of any states that the dopant splits, at one k-point of the cell. Its own states, a split-off one or another valley may lie further into the gap. To that is added the undoped host's change of gap, in r²SCAN, under the strain that would free the doped cell."], "members": [{"member": "1.04% of the O sites (5.7×10²⁰ cm⁻³)", "r²SCAN": -0.098, "TASK": -0.104, "LAK": -0.101}, {"member": "1.56% of the O sites (8.6×10²⁰ cm⁻³)", "HSE06": -0.221, "r²SCAN": -0.14, "TASK": -0.148, "LAK": -0.145}, {"member": "2.08% of the O sites (1.1×10²¹ cm⁻³)", "HSE06": -0.278, "r²SCAN": -0.174, "TASK": -0.183, "LAK": -0.179}, {"member": "3.12% of the O sites (1.7×10²¹ cm⁻³)", "HSE06": -0.389, "r²SCAN": -0.248, "TASK": -0.263, "LAK": -0.254}], "agreement": {"margin": 0.01, "all methods": {"on_each_member's_sign": {"agree": 4, "disagree": 0}, "on_each_pair's_order": {"agree": 6, "disagree": 0}}, "TASK against r²SCAN": {"on_each_member's_sign": {"agree": 4, "disagree": 0}, "on_each_pair's_order": {"agree": 6, "disagree": 0}, "mean_difference": -0.0095, "mean_absolute_difference_as_percent_of_the_mean_size": 5.8, "mean_absolute_difference_in_changes_between_members_as_percent_of_their_mean_size": 5.8}, "LAK against r²SCAN": {"on_each_member's_sign": {"agree": 4, "disagree": 0}, "on_each_pair's_order": {"agree": 6, "disagree": 0}, "mean_difference": -0.00475, "mean_absolute_difference_as_percent_of_the_mean_size": 2.9, "mean_absolute_difference_in_changes_between_members_as_percent_of_their_mean_size": 1.9}, "HSE06 against r²SCAN": {"on_each_member's_sign": {"agree": 3, "disagree": 0}, "on_each_pair's_order": {"agree": 3, "disagree": 0}, "mean_difference": -0.109, "mean_absolute_difference_as_percent_of_the_mean_size": 58.0, "mean_absolute_difference_in_changes_between_members_as_percent_of_their_mean_size": 55.6}}}, {"quantity": "the Fermi level's depth into the conduction band, in eV", "methods_and_checks": ["Plane-wave PAW calculations in VASP 6.6.1 (our patched build) of ordered supercells with the undoped lattice, on r²SCAN's structures (with rVV10 in a layered host), with no spin–orbit coupling. Our own script unfolds their bands onto the host's. The rise of the absorption edge, or of the Fermi level over the valence edge, missed our check: for 10 donors in oxides and GaN, HSE06's was always above the measured one, by a median of 0.24 eV, or 82%, and the meta-GGAs' by 0.23 to 0.29 eV. It had the right order in 39 of the 41 pairs of one lab's samples that differ by over 0.05 eV. Between two shapes of cell, for 120 donors and acceptors in r²SCAN, the dopant's effect on the Fermi level differed by a median of 0.006 eV (2% of its depth), and for one in ten by over 0.04 eV (9%). Its effect on the mass differed by under 4% of the mass for nine in ten."], "members": [{"member": "1.04% of the O sites (5.7×10²⁰ cm⁻³)", "r²SCAN": 0.892, "TASK": 0.821, "LAK": 0.853}, {"member": "1.56% of the O sites (8.6×10²⁰ cm⁻³)", "HSE06": 1.146, "r²SCAN": 1.105, "TASK": 1.027, "LAK": 1.063}, {"member": "2.08% of the O sites (1.1×10²¹ cm⁻³)", "HSE06": 1.332, "r²SCAN": 1.274, "TASK": 1.19, "LAK": 1.23}, {"member": "3.12% of the O sites (1.7×10²¹ cm⁻³)", "HSE06": 1.643, "r²SCAN": 1.56, "TASK": 1.478, "LAK": 1.515}], "agreement": {"margin": 0.03, "all methods": {"on_each_member's_sign": {"agree": 4, "disagree": 0}, "on_each_pair's_order": {"agree": 6, "disagree": 0}}, "TASK against r²SCAN": {"on_each_member's_sign": {"agree": 4, "disagree": 0}, "on_each_pair's_order": {"agree": 6, "disagree": 0}, "mean_difference": -0.0788, "mean_absolute_difference_as_percent_of_the_mean_size": 6.5, "mean_absolute_difference_in_changes_between_members_as_percent_of_their_mean_size": 2.0}, "LAK against r²SCAN": {"on_each_member's_sign": {"agree": 4, "disagree": 0}, "on_each_pair's_order": {"agree": 6, "disagree": 0}, "mean_difference": -0.0425, "mean_absolute_difference_as_percent_of_the_mean_size": 3.5, "mean_absolute_difference_in_changes_between_members_as_percent_of_their_mean_size": 0.9}, "HSE06 against r²SCAN": {"on_each_member's_sign": {"agree": 3, "disagree": 0}, "on_each_pair's_order": {"agree": 3, "disagree": 0}, "mean_difference": 0.0607, "mean_absolute_difference_as_percent_of_the_mean_size": 4.6, "mean_absolute_difference_in_changes_between_members_as_percent_of_their_mean_size": 9.2}}}, {"quantity": "the electrons' optical mass, in free electron masses", "methods_and_checks": ["Plane-wave PAW calculations in VASP 6.6.1 (our patched build) of ordered supercells with the undoped lattice, on r²SCAN's structures (with rVV10 in a layered host), with no spin–orbit coupling. Our own script unfolds their bands onto the host's. The masses missed our check against measured plasma energies: for 10 pairs of host and dopant, HSE06's median error was 32%, and the meta-GGAs' 19 to 34%. In HSE06, Mo in In₂O₃ got no mass, and counts as a miss. P in Ge was within 1%, Sn in In₂O₃ about 10% too light, C in GaAs 45% too heavy, and Nb in SrTiO₃ 65% too light. Two labs' masses for Al in ZnO themselves differ by a factor of 1.8. Between two shapes of cell, for 120 donors and acceptors in r²SCAN, the dopant's effect on the Fermi level differed by a median of 0.006 eV (2% of its depth), and for one in ten by over 0.04 eV (9%). Its effect on the mass differed by under 4% of the mass for nine in ten."], "members": [{"member": "1.04% of the O sites (5.7×10²⁰ cm⁻³)", "r²SCAN": 0.345, "TASK": 0.359, "LAK": 0.352}, {"member": "1.56% of the O sites (8.6×10²⁰ cm⁻³)", "HSE06": 0.356, "r²SCAN": 0.379, "TASK": 0.389, "LAK": 0.383}, {"member": "2.08% of the O sites (1.1×10²¹ cm⁻³)", "HSE06": 0.382, "r²SCAN": 0.411, "TASK": 0.419, "LAK": 0.413}, {"member": "3.12% of the O sites (1.7×10²¹ cm⁻³)", "HSE06": 0.422, "r²SCAN": 0.457, "TASK": 0.46, "LAK": 0.457}], "agreement": {"margin": 0.03, "all methods": {"on_each_member's_sign": {"agree": 4, "disagree": 0}, "on_each_pair's_order": {"agree": 4, "disagree": 0, "too_close_to_tell": 2}}, "TASK against r²SCAN": {"on_each_member's_sign": {"agree": 4, "disagree": 0}, "on_each_pair's_order": {"agree": 4, "disagree": 0, "too_close_to_tell": 2}, "mean_difference": 0.00875, "mean_absolute_difference_as_percent_of_the_mean_size": 2.2, "mean_absolute_difference_in_changes_between_members_as_percent_of_their_mean_size": 9.5}, "LAK against r²SCAN": {"on_each_member's_sign": {"agree": 4, "disagree": 0}, "on_each_pair's_order": {"agree": 5, "disagree": 0, "too_close_to_tell": 1}, "mean_difference": 0.00325, "mean_absolute_difference_as_percent_of_the_mean_size": 0.8, "mean_absolute_difference_in_changes_between_members_as_percent_of_their_mean_size": 6.3}, "HSE06 against r²SCAN": {"on_each_member's_sign": {"agree": 3, "disagree": 0}, "on_each_pair's_order": {"agree": 2, "disagree": 0, "too_close_to_tell": 1}, "mean_difference": -0.029, "mean_absolute_difference_as_percent_of_the_mean_size": 7.0, "mean_absolute_difference_in_changes_between_members_as_percent_of_their_mean_size": 15.4}}}, {"quantity": "the electrons' optical mass over that of the undoped host's rigid bands with as many, less one, in %", "methods_and_checks": ["Plane-wave PAW calculations in VASP 6.6.1 (our patched build) of ordered supercells with the undoped lattice, on r²SCAN's structures (with rVV10 in a layered host), with no spin–orbit coupling. Our own script unfolds their bands onto the host's. Between two shapes of cell, for 120 donors and acceptors in r²SCAN, the dopant's effect on the Fermi level differed by a median of 0.006 eV (2% of its depth), and for one in ten by over 0.04 eV (9%). Its effect on the mass differed by under 4% of the mass for nine in ten."], "members": [{"member": "1.04% of the O sites (5.7×10²⁰ cm⁻³)", "r²SCAN": 0.0, "TASK": 0.0, "LAK": 0.0}, {"member": "1.56% of the O sites (8.6×10²⁰ cm⁻³)", "HSE06": -1.0, "r²SCAN": 0.0, "TASK": 0.0, "LAK": 1.0}, {"member": "2.08% of the O sites (1.1×10²¹ cm⁻³)", "HSE06": -1.0, "r²SCAN": 1.0, "TASK": 1.0, "LAK": 1.0}, {"member": "3.12% of the O sites (1.7×10²¹ cm⁻³)", "HSE06": -2.0, "r²SCAN": 1.0, "TASK": 0.0, "LAK": 1.0}], "agreement": {"margin": 8.0, "all methods": {"on_each_member's_sign": {"agree": 0, "disagree": 0, "too_close_to_tell": 4}, "on_each_pair's_order": {"agree": 0, "disagree": 0, "too_close_to_tell": 6}}, "TASK against r²SCAN": {"on_each_member's_sign": {"agree": 0, "disagree": 0, "too_close_to_tell": 4}, "on_each_pair's_order": {"agree": 0, "disagree": 0, "too_close_to_tell": 6}, "mean_difference": -0.25, "mean_absolute_difference_as_percent_of_the_mean_size": null, "mean_absolute_difference_in_changes_between_members_as_percent_of_their_mean_size": null}, "LAK against r²SCAN": {"on_each_member's_sign": {"agree": 0, "disagree": 0, "too_close_to_tell": 4}, "on_each_pair's_order": {"agree": 0, "disagree": 0, "too_close_to_tell": 6}, "mean_difference": 0.25, "mean_absolute_difference_as_percent_of_the_mean_size": null, "mean_absolute_difference_in_changes_between_members_as_percent_of_their_mean_size": null}, "HSE06 against r²SCAN": {"on_each_member's_sign": {"agree": 0, "disagree": 0, "too_close_to_tell": 3}, "on_each_pair's_order": {"agree": 0, "disagree": 0, "too_close_to_tell": 3}, "mean_difference": -2.0, "mean_absolute_difference_as_percent_of_the_mean_size": null, "mean_absolute_difference_in_changes_between_members_as_percent_of_their_mean_size": null}}}, {"quantity": "the rise of the vertical absorption edge with electrons, at the undoped lattice, in eV", "methods_and_checks": ["Plane-wave PAW calculations in VASP 6.6.1 (our patched build) of ordered supercells with the undoped lattice, on r²SCAN's structures (with rVV10 in a layered host), with no spin–orbit coupling. Our own script unfolds their bands onto the host's. None of these functionals has the carriers' dynamical screening, which narrows a real doped crystal's gap, and only the hybrid has part of their exchange. The rise of the absorption edge, or of the Fermi level over the valence edge, missed our check: for 10 donors in oxides and GaN, HSE06's was always above the measured one, by a median of 0.24 eV, or 82%, and the meta-GGAs' by 0.23 to 0.29 eV. It had the right order in 39 of the 41 pairs of one lab's samples that differ by over 0.05 eV."], "members": [{"member": "1.04% of the O sites (5.7×10²⁰ cm⁻³)", "r²SCAN": 0.981, "TASK": 0.904, "LAK": 0.939}, {"member": "1.56% of the O sites (8.6×10²⁰ cm⁻³)", "HSE06": 1.178, "r²SCAN": 1.216, "TASK": 1.132, "LAK": 1.169}, {"member": "2.08% of the O sites (1.1×10²¹ cm⁻³)", "HSE06": 1.361, "r²SCAN": 1.408, "TASK": 1.318, "LAK": 1.359}, {"member": "3.12% of the O sites (1.7×10²¹ cm⁻³)", "HSE06": 1.658, "r²SCAN": 1.719, "TASK": 1.626, "LAK": 1.668}], "agreement": {"margin": 0.03, "all methods": {"on_each_member's_sign": {"agree": 4, "disagree": 0}, "on_each_pair's_order": {"agree": 6, "disagree": 0}}, "TASK against r²SCAN": {"on_each_member's_sign": {"agree": 4, "disagree": 0}, "on_each_pair's_order": {"agree": 6, "disagree": 0}, "mean_difference": -0.086, "mean_absolute_difference_as_percent_of_the_mean_size": 6.5, "mean_absolute_difference_in_changes_between_members_as_percent_of_their_mean_size": 2.2}, "LAK against r²SCAN": {"on_each_member's_sign": {"agree": 4, "disagree": 0}, "on_each_pair's_order": {"agree": 6, "disagree": 0}, "mean_difference": -0.0473, "mean_absolute_difference_as_percent_of_the_mean_size": 3.5, "mean_absolute_difference_in_changes_between_members_as_percent_of_their_mean_size": 1.2}, "HSE06 against r²SCAN": {"on_each_member's_sign": {"agree": 3, "disagree": 0}, "on_each_pair's_order": {"agree": 3, "disagree": 0}, "mean_difference": -0.0487, "mean_absolute_difference_as_percent_of_the_mean_size": 3.4, "mean_absolute_difference_in_changes_between_members_as_percent_of_their_mean_size": 4.6}}}, {"quantity": "the lattice's mean linear strain over the dopants' density, in Å³", "methods_and_checks": ["r²SCAN in VASP 6.6.1 (our patched build): the stress of an ordered supercell, relaxed at the undoped lattice, over the host's stiffness. Against measured lattices, for 17 dopants in Si, Ge, diamond, GaAs, GaSb and two oxides, the median error in the strain over the dopants' density was 0.25 Å³, or 9%, with every sign right, which passed our check. In those oxides, Nb's in SrTiO₃ was 1% too large, and Sn's in In₂O₃ 37% too small. It has no layered host."], "members": [{"member": "1.04% of the O sites (5.7×10²⁰ cm⁻³)", "r²SCAN": 2.88}, {"member": "1.56% of the O sites (8.6×10²⁰ cm⁻³)", "r²SCAN": 2.86}, {"member": "2.08% of the O sites (1.1×10²¹ cm⁻³)", "r²SCAN": 2.84}, {"member": "3.12% of the O sites (1.7×10²¹ cm⁻³)", "r²SCAN": 2.76}]}]}